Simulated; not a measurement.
{"formula": "LaB2C2", "space_group": "P4/mbm", "property": "orbital make-up of the electronic states", "method": {"name": "r²SCAN, with Löwdin's projections of the states", "program": "our DFT code", "known_error": "In our tests on 61 crystals, our DFT code and VASP agreed within 0.05 eV on a centre and 1 point on a share nine times in ten, but another choice of orbitals often changes a share by 10 to 60% of itself, and typically moves a centre by 0.1 eV, or by 0.3 for an early metal's d and 0.7 for a metal's p."}, "notes": ["Our DFT code projects the states on free atoms' orbitals, made orthogonal by Löwdin's method, and our own script averages over energy, so counts and shares are approximate.", "A shell's centre is the mean energy of the middle 80% of its filled states, over all its element's atoms, and its marks are the means around their 10% and 90% points. Its count includes its share of the bonds, so a formally empty shell has one too.", "Energies are from the Fermi level, and states are counted down to −12 eV, or −17 for La 5d, B 2p and C 2p. A shell may have gaps between its marks, so its centre is a mean and needn't be a level. Weight in a distant band can pull a mark far out, and the centre too.", "Densities of states are of both spins, and are converged to about 5%, except beside narrow peaks and in dips. Those at the Fermi level are averaged over about 0.1 eV, so beside a steep edge they take in its tail.", "The rest of the states lies in shells that aren't named, such as most elements' outer s, or in no orbital, as between the atoms. Most metals' empty p shells aren't projected on, so their neighbours' counts and shares take in part of that weight.", "The d shell of La is wide enough to take in part of the neighbours' states, so its weight in the filled states and at the Fermi level can be too high.", "The f shell of La is empty in the free atom, so its count is mixed in from other states, and its weight in the filled states and at the Fermi level depends much on the projection."], "values": {"filled_shells": {"La 5d": {"electrons_per_atom": 1.7, "centre_eV": -4.0, "lower_mark_eV": null, "upper_mark_eV": -0.5}, "La 4f": {"electrons_per_atom": 0.2, "centre_eV": -2.59, "lower_mark_eV": -6.3, "upper_mark_eV": -0.3}, "B 2p": {"electrons_per_atom": 2.2, "centre_eV": null, "lower_mark_eV": null, "upper_mark_eV": -2.1}, "C 2p": {"electrons_per_atom": 3.3, "centre_eV": -4.98, "lower_mark_eV": -9.5, "upper_mark_eV": -2.3}}, "states_at_the_fermi_level_per_eV_per_atom": 0.18, "mean_states_per_eV_per_atom_in_ranges_from_the_fermi_level": {"−1.5 to 0 eV": 0.11, "−0.3 to 0 eV": 0.17, "0 to 0.3 eV": 0.2, "0 to 1.5 eV": 0.24}, "shares_at_the_fermi_level_percent": {"La 5d": 52, "B 2p": 20, "C 2p": 11, "La 4f": 9, "the rest": 8}, "states_at_the_fermi_level_per_eV_per_atom_of_its_element": {"La 5d": 0.47, "La 4f": 0.081, "B 2p": 0.088, "C 2p": 0.049}}, "structure": {"cell": {"a": 5.389, "c": 4.004}, "sites": [["La", "2a", 0, 0, 0], ["B", "4h", 0.1378, 0.6378, 0.5], ["C", "4h", 0.339, 0.839, 0.5]], "relaxed_in": "r²SCAN", "starting_structure": "a measured one from the Crystallography Open Database"}, "ground_state": {"method": "r²SCAN", "program": "our DFT code", "energy_above_hull_meV_per_atom": 0, "magnetic_order": "none"}, "notes_on_the_results": {"notes": ["Part of B 2p lies far down, among the s bands, which pull its lower mark down to −13.4 eV, and can pull its centre too, which comes out at −6.43 eV, so neither is given as a value.", "Part of La 5d lies far down, among the s bands, which pull its lower mark down to −11.6 eV, so that isn't given as a value.", "Within 1.5 eV of the Fermi level the density of states, per eV and atom and averaged over about 0.1 eV, is highest (0.45) at the upper end of that range. Within 1.5 eV of the Fermi level it is lowest (0.065) at the lower end of that range."]}, "run_times": {"this_property": ["Our DFT code, r²SCAN single point with density of states (10 atoms, 441 k-points, 2,304-point k-mesh for the density of states): 6 s on 16 vCPUs (AMD EPYC)."]}}